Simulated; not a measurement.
{"formula": "MnGeO3", "space_group": "C2/c", "property": "magnetic ordering temperature, exchange couplings and magnons", "method": {"name": "r²SCAN+U (U = 1.7 eV on Mn) fit to collinear orders' energies, with a classical Monte Carlo", "program": "The DFT code and UppASD 6.0.2", "known_error": "On oxides and fluorides with a U it was mostly too low, and came within a quarter of the measured ordering temperature for 7 of 9 in our first test but only 1 of 11 in a second, where it gave 0.1 to 2 times the measured one, and it was far too high for a ferromagnetic iodide."}, "notes": ["The couplings are from the energies of collinear orders, with the relaxed crystal held. 25 runs were made, in cells of up to 40 atoms. The k-meshes have 20 to 40 points.", "The magnons are from linear spin-wave theory without anisotropy.", "The Curie–Weiss temperature is much rougher than an ordering temperature, and can have the wrong sign where couplings compete.", "A coupling's neighbours are the number of such pairs that an atom of its first site has, on average.", "With the same couplings, quantum spins S would have mean-field and Curie–Weiss temperatures (S + 1)/S times as large as these classical ones.", "With a U the couplings and magnons may still be too strong. Classical spins order too low, which can hide that in the temperature.", "An element's sites are numbered as they come in the structure.", "The remaining notes are on the crystal's structure and ground state.", "In our tests on oxides of divalent Mn or Ni, the gap in r²SCAN with a U was mostly too narrow, by up to 1.8 eV.", "r²SCAN+U can choose the wrong magnetic order, or give one to a crystal that really has none."], "caution": "Some of these results are doubtful; see the notes after them.", "structure": {"cell": {"a": 9.942, "b": 9.283, "c": 5.272, "beta": 101.61}, "sites": [["Mn", "4e", 0, 0.0955, 0.25], ["Mn", "4e", 0, 0.7239, 0.25], ["Ge", "8f", 0.2018, 0.4082, 0.2823], ["O", "8f", 0.1194, 0.0918, 0.6421], ["O", "8f", 0.1198, 0.2617, 0.1233], ["O", "8f", 0.1434, 0.4376, 0.5807]], "relaxed_in": "r²SCAN+U (U = 1.7 eV on Mn)", "starting_structure": "a calculated one from the Materials Project"}, "values": {"neel_temperature_K": 34, "mean_field_temperature_K": 60, "curie_weiss_temperature_K": -72, "model_keeps_the_order": true, "magnon_bandwidth_meV": 7.6, "fastest_magnon_speed_km_per_s": 2.1, "slowest_magnon_speed_km_per_s": 0.29, "mean_spins_with_what_they_induce_μB": {"Mn1": 5.0, "Mn2": 5.0}, "chief_couplings": [{"pair": "Mn1–Mn2", "distance_Å": 3.12, "neighbours": 2, "spins": "opposed", "J_meV": -4.41}, {"pair": "Mn1–Mn2", "distance_Å": 3.45, "neighbours": 1, "spins": "parallel", "J_meV": -0.41}, {"pair": "Mn1–Mn2", "distance_Å": 5.11, "neighbours": 2, "spins": "parallel", "J_meV": -0.21}, {"pair": "Mn1–Mn2", "distance_Å": 5.83, "neighbours": 1, "spins": "parallel", "J_meV": -0.81}, {"pair": "Mn1–Mn2", "distance_Å": 5.93, "neighbours": 2, "spins": "opposed", "J_meV": -1.0}, {"pair": "Mn1–Mn2", "distance_Å": 6.3, "neighbours": 2, "spins": "parallel", "J_meV": -0.19}, {"pair": "Mn1–Mn1", "distance_Å": 3.18, "neighbours": 2, "spins": "opposed", "J_meV": -3.77}, {"pair": "Mn1–Mn1", "distance_Å": 5.88, "neighbours": 2, "spins": "opposed", "J_meV": -1.27}, {"pair": "Mn2–Mn2", "distance_Å": 6.1, "neighbours": 2, "spins": "opposed", "J_meV": -0.61}]}, "measured": ["Measured on MnGeO3 (ilmenite, R-3): Curie-Weiss temperature -310 K (fit below 300 K, magnetic susceptibility).", "Measured on MnGeO3 (R-3): Curie-Weiss temperature -245 K (by magnetic susceptibility, on a powder).", "Measured on MnGeO3 (orthorhombic pyroxene, Pbca): Néel temperature 11 K (magnetoelectric and specific heat).", "Measured on MnGeO3 (phase not stated): Néel temperature 10 K."], "ground_state": {"method": "r²SCAN+U", "program": "dft", "energy_above_hull_meV_per_atom": 0, "magnetic_order": "antiferromagnetic"}, "notes_on_the_results": {"notes": ["They are fitted to E = −Σ J e·e over pairs of unit vectors, so a positive J favours parallel spins. There are 16 couplings, out to 6.7 Å, which take in those of longer bonds. Of the couplings, 7 are too small to tell from none, and taken as none. The fit misses the energies by 0.23 meV per spin, where those energies span 17 meV per spin. So large a misfit could hide weak couplings that matter, so the results are rough.", "All of one atom's couplings add up to: Mn1 +18.9, Mn2 +10.0 meV. In such a sum each counts as positive where it favours this order. In the model, parallel spins lie 16 meV per spin above this order, with the structure held.", "In the model this order is stable against every small turn, so no spiral, canting or other order lies lower."]}, "run_times": {"this_property": ["r²SCAN+U single point, 5 runs (20 atoms, 40 k-points, spin-polarised): 18 to 30 s each on 4 vCPUs (AMD EPYC), summing to 2.1 min.", "r²SCAN+U single point, 20 runs (40 atoms, spin-polarised): from 10 s (20 k-points) to 38 s (24 k-points) on 16 vCPUs (AMD EPYC), summing to 5.0 min.", "UppASD, classical Heisenberg Monte Carlo temperature scan with the model's ground state and spin waves (4 spins and 26 couplings per cell, supercells of some thousands of spins): 30 s on 16 vCPUs (AMD EPYC).", "Together these used 96 vCPU-minutes."]}}